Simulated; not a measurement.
{"formula": "LaCo4Zn", "space_group": "P-6m2", "property": "pair of antisites", "of": {"defect": "two of Co, La and Zn on each other's sites", "charge": 0}, "method": {"name": "r²SCAN supercell, relaxed in a fixed cell", "program": "dft", "known_error": "It wasn't checked against measurement; in our tests larger cells changed it by up to 0.52 eV, and may change it by more where the two atoms aren't neighbours or leave their sites."}, "notes": ["An element's sites are numbered in the order in which the structure lists them.", "The remaining notes are on the crystal's structure and ground state.", "r²SCAN puts the magnetic metals Cr, Fe and Co too low in energy beside many of their compounds, so one that has been made can seem unstable, most of all where that element is among its competing phases.", "r²SCAN can give a metal moments that are too large, or that the real one lacks, and can choose the wrong order."], "caution": "Some of these results are doubtful; see the notes after them.", "structure": {"cell": {"a": 5.113, "c": 3.954}, "sites": [["La", "1a", 0, 0, 0], ["Co", "1c", "1/3", "2/3", 0], ["Co", "3k", 0.4963, 0.5037, 0.5], ["Zn", "1e", "2/3", "1/3", 0]], "relaxed_in": "r²SCAN", "starting_structure": "a guess, made by putting other elements into another crystal's structure, and relaxing or resizing it with learned potentials"}, "values": {"energy_to_exchange_two_nearby_atoms_eV": null}, "ground_state": {"method": "r²SCAN", "program": "dft", "energy_above_hull_meV_per_atom": 132, "magnetic_order": "ferromagnetic"}, "notes_on_the_results": {"notes": ["Those differ slightly, which adds to the error of any difference between the runs, and can by itself fail a check.", "Its energy isn't settled. The crystal itself has a lower form, into which the defect lets it relax. With both atoms back on their own sites, the supercell of 48 atoms relaxes to 6 meV per atom under the crystal, or 0.29 eV in all. There La has moved furthest, by 0.30 Å, and to within 0.1 Å the space group is Pmn2_1. In a metal, so small a gain may come from the sampling of k-points. A pair that lies 1.13 eV above the cheapest fails a check. Of the 5 atoms over 4.9 Å away, it moves 1 by more than the 0.5 Å that is allowed. The largest such move is Zn's 0.51 Å, so the supercell may be too small for it, or the crystal unstable. The crystal itself has a lower form, into which the defect lets it relax. With both atoms back on their own sites, the supercell of 48 atoms relaxes to 6 meV per atom under the crystal, or 0.29 eV in all. There Co has moved furthest, by 0.33 Å, and to within 0.1 Å the space group is P1. In a metal, so small a gain may come from the sampling of k-points. In a supercell of 48 atoms that repeats every 9.4 Å, the calculation gave −0.30 eV for the exchange of Co2–Zn (2.49 Å). The swap is set against the supercell relaxed without it, which lies 0.29 eV under the undistorted crystal. The cell's net moment changed by +0.25 μB. A lone swap's energy in this crystal may be very different, so nothing here counts as a value. A learned potential (PET-OMat) gave DFT its first guess. Co2–La (3.23 Å) doesn't count, since on relaxing one of the two atoms goes back to its own site.", "The remaining notes are on the crystal's structure and ground state.", "The search of magnetic orders also led to another form, with space group Amm2 and 15.21 Å³ per atom, which is 10 meV per atom lower, and which the energy above the hull doesn't count."]}, "run_times": {"this_property": ["The learned potential PET-OMat, relaxations of a supercell with an antisite pair, 2 runs (48 atoms): 39 s (5 defect positions) and 73 s (3 defect positions) on 16 vCPUs (AMD EPYC).", "r²SCAN relaxation in a fixed cell, 8 runs (48 atoms, 3×3×3 k-mesh, spin-polarised): from 8.7 min (6 steps) to 31 min (21 steps) on 16 vCPUs, summing to 2.2 h.", "r²SCAN single point, 10 runs (48 atoms, spin-polarised): from 2.6 min (3×3×3 k-mesh) to 26 min (6×6×6 k-mesh) on 16 vCPUs, summing to 2.1 h.", "r²SCAN single point, 2 runs (6 atoms, spin-polarised): 36 s (216 k-points) and 4.3 min (1,728 k-points) on 4 vCPUs (Intel Xeon).", "r²SCAN single point (48 atoms, 3×3×3 k-mesh, spin-polarised): 13 min on 16 vCPUs (Intel Xeon).", "Together these used 73 vCPU-hours.", "Its runs, timed or not, include those on the perfect crystal."]}}